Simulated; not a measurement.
{"formula": "Bi3TeO7", "space_group": "C222_1", "property": "lattice thermal conductivity", "of": {"temperature_K": 300}, "method": {"name": "harmonic phonons by finite displacements in r²SCAN", "program": "Our DFT code for the forces and phonopy 4.13 for the interpolation, with our own scripts for the force constants and sums", "known_error": "In our tests of r²SCAN, 11 of 136 crystals with a measured structure had an imaginary mode, and in 7 crystals whose lowest mode was at 20i to 73i cm⁻¹, VASP's lay within 9 cm⁻¹ of it."}, "notes": ["The electrons are smeared by 0.15 eV, which weakens any anomaly that comes from the Fermi surface.", "In a metal an imaginary mode can depend on the functional: in our test on a compound without moments, one of about 70i cm⁻¹ in r²SCAN was a real 75 in PBEsol.", "The k-points can move a metal's low modes far: in our tests a denser mesh raised one by half in one metal, and made a large imaginary one real in another.", "The vibrations are calculated without spin–orbit coupling, which can shift them with such heavy atoms."], "caution": "Some of these results are doubtful; see the notes after them.", "structure": {"cell": {"a": 7.931, "b": 10.955, "c": 7.758}, "sites": [["Bi", "4a", 0.0399, 0, 0], ["Bi", "8c", 0.2386, 0.2568, 0.7559], ["Te", "4a", 0.5036, 0, 0], ["O", "4b", 0, 0.1306, 0.25], ["O", "4b", 0, 0.5515, 0.25], ["O", "4b", 0, 0.8583, 0.25], ["O", "8c", 0.1711, 0.37, 0.0429], ["O", "8c", 0.2096, 0.3831, 0.4597]], "relaxed_in": "r²SCAN", "starting_structure": "a calculated one from the Alexandria database"}, "values": {"conductivity_W_per_m_K": null}, "ground_state": {"method": "r²SCAN", "program": "our DFT code", "energy_above_hull_meV_per_atom": 136, "magnetic_order": "none"}, "notes_on_the_results": {"notes": ["No conductivity was calculated, since the Boltzmann equation needs every phonon to be real.", "The imaginary modes weren't calculated again with more k-points, although too few can make one where the bands are steep.", "There are imaginary modes at 6 of the 6 wavevectors that were calculated. The lowest calculated mode is 643i cm⁻¹ at Γ. It has 98% of its kinetic energy on O. O moves furthest. So the crystal, as calculated, would distort at 0 K.", "The remaining notes are on the crystal's structure and ground state.", "The ground state's Fermi level lies about 0.5 eV above a gap of about 0.7 eV, with 2 electrons between them for every 22 atoms."]}, "run_times": {"this_property": ["Our DFT code, r²SCAN single point (22 atoms, 128 k-points): 62 s on 4 vCPUs (AMD EPYC).", "Our DFT code, r²SCAN single point, 157 runs: from 13 s (22 atoms, 128 k-points) to 2.0 min (44 atoms, 64 k-points) on 16 vCPUs, summing to 2.9 h.", "phonopy, phonon spectrum and thermal properties from given force constants (22 atoms): 2 s on 4 vCPUs (Intel Xeon).", "phonopy, phonon density of states from given force constants (22 atoms): 1 s on 4 vCPUs (Intel Xeon).", "Together these used 47 vCPU-hours."]}}